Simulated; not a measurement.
{"formula": "CoNi5Rh4", "space_group": "C2/m", "property": "magnetocrystalline anisotropy and orbital moments", "method": {"name": "r²SCAN with spin–orbit coupling, in the projected form, by second variation, summed by tetrahedra, without the spins' canting", "program": "dft", "known_error": "On 20 ferromagnetic metals in our tests, given their measured structures and orders, it had the measured easy direction for 16 and the anisotropy constant within a factor of two for 10, but another order can reverse its sign. r²SCAN has no unique form for spins that can tilt. On 60 random magnets with small cells, in the DFT code but with smearing, older PAW data and coarser k-meshes, the spin–orbit part in its multicollinear form, which we trust less, differed from the projected form's by a median of 21%, and had the other sign for 6."}, "notes": ["The anisotropy field is 2K/M, the magnetic hardness is √(K/μ₀M²), and the bound on the energy product is for a coercivity as large as that field.", "The anisotropy is for 0 K, and includes the dipolar energy. We haven't tested the orbital moments against measurements.", "An element's sites are numbered as they come in the structure.", "The remaining notes are on the crystal's structure and ground state.", "r²SCAN puts the magnetic metals Cr, Fe and Co too low in energy beside many of their compounds, so one that has been made can seem unstable, most of all where that element is among its competing phases.", "r²SCAN can give a metal moments that are too large, or that the real one lacks, and can choose the wrong order."], "caution": "The crystal's structure or ground state is in some doubt; see the notes after the results.", "structure": {"cell": {"a": 13.204, "b": 3.661, "c": 5.142, "beta": 102.67}, "sites": [["Co", "2a", 0, 0, 0], ["Ni", "2c", 0, 0, 0.5], ["Ni", "4i", 0.2003, 0, 0.5969], ["Ni", "4i", 0.4002, 0, 0.2079], ["Rh", "4i", 0.1983, 0, 0.097], ["Rh", "4i", 0.4043, 0, 0.6998]], "relaxed_in": "r²SCAN", "starting_structure": "a calculated one from the Alexandria database"}, "values": {"anisotropy_constant_MJ_per_m3": 1.24, "anisotropy_energy_meV_per_magnetic_atom": 0.16, "easy_axis": "[104]", "hard_axis": "b", "direction_is_clear_of_the_k_point_error": true, "anisotropy_field_T": 3.2, "magnetic_hardness_parameter": 1.3, "bound_on_the_energy_product_kJ_per_m3": 185, "spin_magnetisation_T": 0.96, "orbital_moments_μB": {"spins along [104]": {"Co": 0.08, "Ni1": 0.052, "Ni2": 0.072, "Ni3": 0.053, "Rh1": 0.061, "Rh2": 0.066}, "spins along [−0.81 0 1]": {"Co": 0.089, "Ni1": 0.068, "Ni2": 0.055, "Ni3": 0.055, "Rh1": 0.064, "Rh2": 0.075}}}, "ground_state": {"method": "r²SCAN", "program": "dft", "energy_above_hull_meV_per_atom": 21, "magnetic_order": "ferromagnetic"}, "notes_on_the_results": {"notes": ["Spin–orbit coupling is added to the collinear state by second variation. In r²SCAN the spin moments within atomic spheres are Co 2.21, Ni1 0.95, Ni2 0.98, Ni3 0.93, Rh1 0.90, Rh2 0.91 μB. The magnetic atoms are taken to be those of Co, Ni1, Ni2 and Ni3.", "The easiest direction is [104]. Spins along [−0.81 0 1] cost 0.156 meV per magnetic atom more, and along b, the hardest, 0.195. The barrier between the first two is K = 1.24 MJ/m³, to within about 0.06 from the k-points and how they are summed.", "In meV per magnetic atom, the energy along [−0.81 0 1] less that along [104] is made of +0.157 from spin–orbit coupling in second variation with smearing, −0.001 from removing the smearing and +0.000 from the dipolar fields between the atoms (without a sample's shape). Half the change in each element's spin–orbit energy is Co −0.038, Ni −0.103, Rh +0.296. That splits what two elements cause together equally between them, and would add up to the first part if second order were exact.", "Orbital moments are means over a site's atoms, projected on orthogonalised (Löwdin) atomic orbitals, in second variation, and positive where parallel to the atom's spin.", "The dipolar part is summed over the spin density of the run without spin–orbit coupling. It leaves out each atom's field on itself, taking an atom to be all the points that lie nearest to it. With touching spheres as the atoms, it would be +0.001 meV per magnetic atom, in place of +0.000.", "In its projected form, r²SCAN sees the spin density only along the direction that is being tested, so a tilt of the spins away from that direction has no exchange field. Symmetry lets the spins cant when they lie along some of these directions. The projected form leaves out the energy of that canting, which can exceed the whole anisotropy, and reverse its sign.", "The finest k-mesh has 10,368 points. The directions' energies are summed on it by tetrahedra, which have no smearing but converge more slowly with the k-mesh. The density, the spin and orbital moments and the elements' shares have a Gaussian smearing of 0.1 eV. The PAW data and the cutoff, of 561 eV, are the defaults of the DFT code.", "The remaining notes are on the crystal's structure and ground state.", "The ground state leaves out spin–orbit coupling, which is strong on Rh, and can change or remove the moments, and with them the order and any gap."]}, "run_times": {"this_property": ["r²SCAN single point (10 atoms, 384 k-points, spin-polarised): 29 s on 8 vCPUs (Intel Xeon).", "NumPy and SciPy, dipolar sum over the spin density: 4 s on 8 vCPUs (Intel Xeon).", "r²SCAN single point with force-theorem magnetic anisotropy, continued from the converged state, 2 runs (10 atoms, 384 k-points, spin-polarised): 11 min (3,072-point k-mesh for the non-self-consistent bands) and 18 min (10,368-point k-mesh for the non-self-consistent bands) on 8 vCPUs (Intel Xeon).", "Together these used 3.9 vCPU-hours."]}}